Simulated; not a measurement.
{"formula": "C10H10Cl2CuN2", "space_group": "P2_1/c", "property": "band gap", "method": {"name": "HSE06, without phonons or spin–orbit coupling", "program": "dft", "known_error": "In our tests on 44 magnetic insulators of 3d metals, HSE06 missed the measured gap, mostly an edge of absorption, by 0.7 eV on average, and was usually too wide."}, "notes": ["Whether the gap is direct is judged in the zone of the magnetic cell, which is twice as large as the crystal's primitive cell and folds its bands.", "Excitations within a partly filled d shell can absorb light far below this gap.", "The remaining notes are on the crystal's structure and ground state.", "r²SCAN binds monovalent Cu in halides too weakly against divalent Cu and the metal, by 0.3 to 0.5 eV for each Cu atom in our tests against measurement. So it makes the real CuCl, CuBr and CuI unstable, and halides with less Cu too stable.", "r²SCAN+rVV10 can choose the wrong magnetic order, or give one to a crystal that really has none."], "structure": {"cell": {"a": 3.738, "b": 8.433, "c": 17.158, "beta": 101.01}, "sites": [["N", "4e", 0.0672, 0.1713, 0.0814], ["H", "4e", 0.1231, 0.0561, 0.3968], ["H", "4e", 0.1615, 0.0082, 0.7439], ["H", "4e", 0.1734, 0.6603, 0.9982], ["H", "4e", 0.3091, 0.0155, 0.1672], ["H", "4e", 0.3921, 0.2183, 0.2766], ["Cu", "2a", 0, 0, 0], ["C", "4e", 0.0206, 0.5618, 0.88], ["C", "4e", 0.0495, 0.6806, 0.9367], ["C", "4e", 0.1391, 0.0975, 0.6979], ["C", "4e", 0.2226, 0.1372, 0.1565], ["C", "4e", 0.2663, 0.2502, 0.7163], ["Cl", "4e", 0.3139, 0.1477, 0.9219]], "relaxed_in": "r²SCAN+rVV10", "starting_structure": "a measured one from the Crystallography Open Database"}, "values": {"band_gap_eV": 3.43, "gap_type": "direct", "least_direct_gap_eV": 3.43, "sizes_of_the_largest_moments_within_atomic_spheres_μB": {"Cu": 0.69}}, "ground_state": {"method": "r²SCAN+rVV10", "program": "dft", "energy_above_hull_meV_per_atom": 238, "band_gap_eV": 1.54, "magnetic_order": "antiferromagnetic"}, "run_times": {"this_property": ["HSE06 single point with band energies (100 atoms, 5 k-points, bands at 7 k-points, spin-polarised): 3.3 min on 32 vCPUs (Intel Xeon)."]}}